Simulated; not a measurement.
{"series": "H replaced by Cl, on Si(100)-(2×1), with one H on each dimer atom", "what_changes": "the coverage", "about": "These values are gathered from the members' own records, and the series may have further members that aren't given here. A pair of members is compared in the methods that have both. The methods disagree on it if two put it in opposite orders, each by more than any stated margin, and it's otherwise too close to tell if one is within that margin. Signs are counted likewise. A percentage is null where the mean size is within the margin. Agreement between methods doesn't show that they're right.", "quantities": [{"quantity": "the mean energy of H(surface) + HCl(g) → Cl(surface) + H₂(g), in eV", "methods_and_checks": ["r²SCAN+rVV10, on the lowest structures that a search on learned potentials and DFT's relaxations found. A mean or a change counts from the starting surface. RPBE, rev-vdW-DF2 and HSE06 are single points on the r²SCAN+rVV10 structures and lattice, and of those only rev-vdW-DF2 has dispersion. The cell keeps the untreated lattice, so a modified layer can be strained. Energies have no zero-point, thermal or spin–orbit terms, and none is a barrier. Against measurements, r²SCAN+rVV10 overbound atoms on metals by a mean 12% of their bonds (28% for halogens), where RPBE erred by 5%, and its shifts of levels were off by 38%. Both missed our marks. No binding energy was checked on a semiconductor."], "members": [{"member": "0.8 per nm², or 1/8 for each (1×1) cell of the unreconstructed face", "note": "The added atoms lie on the surface, and break none of its back bonds.", "r²SCAN+rVV10": -0.85, "RPBE": -0.65, "rev-vdW-DF2": -0.85, "HSE06": -0.66}, {"member": "1.7 per nm², or 1/4 for each (1×1) cell of the unreconstructed face", "note": "The added atoms lie on the surface, and break none of its back bonds.", "r²SCAN+rVV10": -0.85, "RPBE": -0.64, "rev-vdW-DF2": -0.85, "HSE06": -0.65}, {"member": "3.4 per nm², or 1/2 for each (1×1) cell of the unreconstructed face", "note": "The added atoms lie on the surface, and break none of its back bonds.", "r²SCAN+rVV10": -0.84, "RPBE": -0.62, "rev-vdW-DF2": -0.84, "HSE06": -0.64}, {"member": "5.1 per nm², or 3/4 for each (1×1) cell of the unreconstructed face", "note": "The added atoms lie on the surface, and break none of its back bonds.", "r²SCAN+rVV10": -0.82, "RPBE": -0.6, "rev-vdW-DF2": -0.82, "HSE06": -0.62}, {"member": "6.8 per nm², or 1 for each (1×1) cell of the unreconstructed face", "note": "The added atoms lie on the surface, and break none of its back bonds.", "r²SCAN+rVV10": -0.81, "RPBE": -0.57, "rev-vdW-DF2": -0.81, "HSE06": -0.6}], "agreement": {"margin": 0.03, "all methods": {"on_each_member's_sign": {"agree": 5, "disagree": 0}, "on_each_pair's_order": {"agree": 2, "disagree": 0, "too_close_to_tell": 8}}, "RPBE against r²SCAN+rVV10": {"on_each_member's_sign": {"agree": 5, "disagree": 0}, "on_each_pair's_order": {"agree": 2, "disagree": 0, "too_close_to_tell": 8}, "mean_difference": 0.218, "mean_absolute_difference_as_percent_of_the_mean_size": 26.1, "mean_absolute_difference_in_changes_between_members_as_percent_of_their_mean_size": null}, "rev-vdW-DF2 against r²SCAN+rVV10": {"on_each_member's_sign": {"agree": 5, "disagree": 0}, "on_each_pair's_order": {"agree": 2, "disagree": 0, "too_close_to_tell": 8}, "mean_difference": 0.0, "mean_absolute_difference_as_percent_of_the_mean_size": 0.0, "mean_absolute_difference_in_changes_between_members_as_percent_of_their_mean_size": null}, "HSE06 against r²SCAN+rVV10": {"on_each_member's_sign": {"agree": 5, "disagree": 0}, "on_each_pair's_order": {"agree": 2, "disagree": 0, "too_close_to_tell": 8}, "mean_difference": 0.2, "mean_absolute_difference_as_percent_of_the_mean_size": 24.0, "mean_absolute_difference_in_changes_between_members_as_percent_of_their_mean_size": null}}}, {"quantity": "the rise of the vacuum level over the slab's inside, in eV", "methods_and_checks": ["r²SCAN+rVV10, on the lowest structures that a search on learned potentials and DFT's relaxations found. A mean or a change counts from the starting surface. RPBE, rev-vdW-DF2 and HSE06 are single points on the r²SCAN+rVV10 structures and lattice, and of those only rev-vdW-DF2 has dispersion. The cell keeps the untreated lattice, so a modified layer can be strained. Energies have no zero-point, thermal or spin–orbit terms, and none is a barrier. Against measurements, r²SCAN+rVV10 overbound atoms on metals by a mean 12% of their bonds (28% for halogens), where RPBE erred by 5%, and its shifts of levels were off by 38%. Both missed our marks. No binding energy was checked on a semiconductor."], "members": [{"member": "0.8 per nm², or 1/8 for each (1×1) cell of the unreconstructed face", "r²SCAN+rVV10": 0.21, "RPBE": 0.2, "rev-vdW-DF2": 0.2, "HSE06": 0.22}, {"member": "1.7 per nm², or 1/4 for each (1×1) cell of the unreconstructed face", "r²SCAN+rVV10": 0.38, "RPBE": 0.37, "rev-vdW-DF2": 0.37, "HSE06": 0.41}, {"member": "3.4 per nm², or 1/2 for each (1×1) cell of the unreconstructed face", "r²SCAN+rVV10": 0.69, "RPBE": 0.66, "rev-vdW-DF2": 0.66, "HSE06": 0.74}, {"member": "5.1 per nm², or 3/4 for each (1×1) cell of the unreconstructed face", "r²SCAN+rVV10": 0.9, "RPBE": 0.85, "rev-vdW-DF2": 0.86, "HSE06": 0.97}, {"member": "6.8 per nm², or 1 for each (1×1) cell of the unreconstructed face", "r²SCAN+rVV10": 1.07, "RPBE": 1.0, "rev-vdW-DF2": 1.02, "HSE06": 1.16}], "agreement": {"margin": 0.03, "all methods": {"on_each_member's_sign": {"agree": 5, "disagree": 0}, "on_each_pair's_order": {"agree": 10, "disagree": 0}}, "RPBE against r²SCAN+rVV10": {"on_each_member's_sign": {"agree": 5, "disagree": 0}, "on_each_pair's_order": {"agree": 10, "disagree": 0}, "mean_difference": -0.034, "mean_absolute_difference_as_percent_of_the_mean_size": 5.2, "mean_absolute_difference_in_changes_between_members_as_percent_of_their_mean_size": 7.1}, "rev-vdW-DF2 against r²SCAN+rVV10": {"on_each_member's_sign": {"agree": 5, "disagree": 0}, "on_each_pair's_order": {"agree": 10, "disagree": 0}, "mean_difference": -0.028, "mean_absolute_difference_as_percent_of_the_mean_size": 4.3, "mean_absolute_difference_in_changes_between_members_as_percent_of_their_mean_size": 4.9}, "HSE06 against r²SCAN+rVV10": {"on_each_member's_sign": {"agree": 5, "disagree": 0}, "on_each_pair's_order": {"agree": 10, "disagree": 0}, "mean_difference": 0.05, "mean_absolute_difference_as_percent_of_the_mean_size": 7.7, "mean_absolute_difference_in_changes_between_members_as_percent_of_their_mean_size": 8.9}}}, {"quantity": "the energy to take off SiCl(g), in eV", "methods_and_checks": ["r²SCAN+rVV10. Each value is one local removal from the lowest structure that a search found, with ligands from within 5 Å. What stays behind was only relaxed, so a value is an upper bound, and can jump by several eV between members with the atom that was within reach and how well its hole heals. All the methods share those structures, so their agreement doesn't make such a jump a trend in etching. None has been checked against a measurement. RPBE, rev-vdW-DF2 and HSE06 are single points on the r²SCAN+rVV10 structures and lattice, and of those only rev-vdW-DF2 has dispersion. The cell keeps the untreated lattice, so a modified layer can be strained. Energies have no zero-point, thermal or spin–orbit terms, and none is a barrier."], "members": [{"member": "0.8 per nm², or 1/8 for each (1×1) cell of the unreconstructed face", "note": "Bonds cut: 3 Si–Si. It had 1 of its 1 ligand already. With the rest in its lowest known form it would be 6.15 eV in r²SCAN+rVV10.", "r²SCAN+rVV10": 6.31, "RPBE": 5.3, "rev-vdW-DF2": 5.87, "HSE06": 6.18}, {"member": "1.7 per nm², or 1/4 for each (1×1) cell of the unreconstructed face", "note": "Bonds cut: 3 Si–Si. It had 1 of its 1 ligand already.", "r²SCAN+rVV10": 6.25, "RPBE": 5.24, "rev-vdW-DF2": 5.78, "HSE06": 6.11}, {"member": "3.4 per nm², or 1/2 for each (1×1) cell of the unreconstructed face", "note": "Bonds cut: 3 Si–Si. It had 1 of its 1 ligand already.", "r²SCAN+rVV10": 6.27, "RPBE": 5.17, "rev-vdW-DF2": 5.83, "HSE06": 6.01}, {"member": "5.1 per nm², or 3/4 for each (1×1) cell of the unreconstructed face", "note": "Bonds cut: 3 Si–Si. It had 1 of its 1 ligand already.", "r²SCAN+rVV10": 6.18, "RPBE": 5.1, "rev-vdW-DF2": 5.7, "HSE06": 6.0}, {"member": "6.8 per nm², or 1 for each (1×1) cell of the unreconstructed face", "note": "Bonds cut: 3 Si–Si. It had 1 of its 1 ligand already. With the rest in its lowest known form it would be 6.12 eV in r²SCAN+rVV10.", "r²SCAN+rVV10": 6.22, "RPBE": 5.04, "rev-vdW-DF2": 5.73, "HSE06": 5.99}], "agreement": {"margin": 0.03, "all methods": {"on_each_member's_sign": {"agree": 5, "disagree": 0}, "on_each_pair's_order": {"agree": 5, "disagree": 2, "too_close_to_tell": 3}}, "RPBE against r²SCAN+rVV10": {"on_each_member's_sign": {"agree": 5, "disagree": 0}, "on_each_pair's_order": {"agree": 7, "disagree": 1, "too_close_to_tell": 2}, "mean_difference": -1.08, "mean_absolute_difference_as_percent_of_the_mean_size": 17.2, "mean_absolute_difference_in_changes_between_members_as_percent_of_their_mean_size": 138.7}, "rev-vdW-DF2 against r²SCAN+rVV10": {"on_each_member's_sign": {"agree": 5, "disagree": 0}, "on_each_pair's_order": {"agree": 7, "disagree": 0, "too_close_to_tell": 3}, "mean_difference": -0.464, "mean_absolute_difference_as_percent_of_the_mean_size": 7.4, "mean_absolute_difference_in_changes_between_members_as_percent_of_their_mean_size": 45.2}, "HSE06 against r²SCAN+rVV10": {"on_each_member's_sign": {"agree": 5, "disagree": 0}, "on_each_pair's_order": {"agree": 5, "disagree": 0, "too_close_to_tell": 5}, "mean_difference": -0.188, "mean_absolute_difference_as_percent_of_the_mean_size": 3.0, "mean_absolute_difference_in_changes_between_members_as_percent_of_their_mean_size": 112.9}}}, {"quantity": "the energy to take off SiCl₂(g), in eV", "methods_and_checks": ["r²SCAN+rVV10. Each value is one local removal from the lowest structure that a search found, with ligands from within 5 Å. What stays behind was only relaxed, so a value is an upper bound, and can jump by several eV between members with the atom that was within reach and how well its hole heals. All the methods share those structures, so their agreement doesn't make such a jump a trend in etching. None has been checked against a measurement. RPBE, rev-vdW-DF2 and HSE06 are single points on the r²SCAN+rVV10 structures and lattice, and of those only rev-vdW-DF2 has dispersion. The cell keeps the untreated lattice, so a modified layer can be strained. Energies have no zero-point, thermal or spin–orbit terms, and none is a barrier."], "members": [{"member": "1.7 per nm², or 1/4 for each (1×1) cell of the unreconstructed face", "note": "Bonds cut: 3 Si–Si and 1 Si–Cl. It had 1 of its 2 ligands, and took 1 from other atoms.", "r²SCAN+rVV10": 5.74, "RPBE": 4.38, "rev-vdW-DF2": 5.02, "HSE06": 5.42}, {"member": "3.4 per nm², or 1/2 for each (1×1) cell of the unreconstructed face", "note": "Bonds cut: 3 Si–Si and 1 Si–Cl. It had 1 of its 2 ligands, and took 1 from other atoms.", "r²SCAN+rVV10": 5.72, "RPBE": 4.28, "rev-vdW-DF2": 4.99, "HSE06": 5.36}, {"member": "5.1 per nm², or 3/4 for each (1×1) cell of the unreconstructed face", "note": "Bonds cut: 3 Si–Si and 1 Si–Cl. It had 1 of its 2 ligands, and took 1 from other atoms.", "r²SCAN+rVV10": 5.64, "RPBE": 4.14, "rev-vdW-DF2": 4.89, "HSE06": 5.24}, {"member": "6.8 per nm², or 1 for each (1×1) cell of the unreconstructed face", "note": "Bonds cut: 3 Si–Si and 1 Si–Cl. It had 1 of its 2 ligands, and took 1 from other atoms.", "r²SCAN+rVV10": 5.6, "RPBE": 4.0, "rev-vdW-DF2": 4.84, "HSE06": 5.15}], "agreement": {"margin": 0.03, "all methods": {"on_each_member's_sign": {"agree": 4, "disagree": 0}, "on_each_pair's_order": {"agree": 5, "disagree": 0, "too_close_to_tell": 1}}, "RPBE against r²SCAN+rVV10": {"on_each_member's_sign": {"agree": 4, "disagree": 0}, "on_each_pair's_order": {"agree": 5, "disagree": 0, "too_close_to_tell": 1}, "mean_difference": -1.47, "mean_absolute_difference_as_percent_of_the_mean_size": 26.0, "mean_absolute_difference_in_changes_between_members_as_percent_of_their_mean_size": 156.0}, "rev-vdW-DF2 against r²SCAN+rVV10": {"on_each_member's_sign": {"agree": 4, "disagree": 0}, "on_each_pair's_order": {"agree": 5, "disagree": 0, "too_close_to_tell": 1}, "mean_difference": -0.74, "mean_absolute_difference_as_percent_of_the_mean_size": 13.0, "mean_absolute_difference_in_changes_between_members_as_percent_of_their_mean_size": 28.0}, "HSE06 against r²SCAN+rVV10": {"on_each_member's_sign": {"agree": 4, "disagree": 0}, "on_each_pair's_order": {"agree": 5, "disagree": 0, "too_close_to_tell": 1}, "mean_difference": -0.382, "mean_absolute_difference_as_percent_of_the_mean_size": 6.7, "mean_absolute_difference_in_changes_between_members_as_percent_of_their_mean_size": 86.0}}}, {"quantity": "the energy to take off SiCl₄(g), in eV", "methods_and_checks": ["r²SCAN+rVV10. Each value is one local removal from the lowest structure that a search found, with ligands from within 5 Å. What stays behind was only relaxed, so a value is an upper bound, and can jump by several eV between members with the atom that was within reach and how well its hole heals. All the methods share those structures, so their agreement doesn't make such a jump a trend in etching. None has been checked against a measurement. RPBE, rev-vdW-DF2 and HSE06 are single points on the r²SCAN+rVV10 structures and lattice, and of those only rev-vdW-DF2 has dispersion. The cell keeps the untreated lattice, so a modified layer can be strained. Energies have no zero-point, thermal or spin–orbit terms, and none is a barrier."], "members": [{"member": "5.1 per nm², or 3/4 for each (1×1) cell of the unreconstructed face", "note": "Bonds cut: 3 Si–Si and 3 Si–Cl. It had 1 of its 4 ligands, and took 3 from other atoms.", "r²SCAN+rVV10": 5.98, "RPBE": 4.5, "rev-vdW-DF2": 5.47, "HSE06": 5.53}, {"member": "6.8 per nm², or 1 for each (1×1) cell of the unreconstructed face", "note": "Bonds cut: 3 Si–Si and 3 Si–Cl. It had 1 of its 4 ligands, and took 3 from other atoms.", "r²SCAN+rVV10": 5.92, "RPBE": 4.32, "rev-vdW-DF2": 5.4, "HSE06": 5.4}], "agreement": {"margin": 0.03, "all methods": {"on_each_member's_sign": {"agree": 2, "disagree": 0}, "on_each_pair's_order": {"agree": 1, "disagree": 0}}, "RPBE against r²SCAN+rVV10": {"on_each_member's_sign": {"agree": 2, "disagree": 0}, "on_each_pair's_order": {"agree": 1, "disagree": 0}, "mean_difference": -1.54, "mean_absolute_difference_as_percent_of_the_mean_size": 25.9, "mean_absolute_difference_in_changes_between_members_as_percent_of_their_mean_size": 200.0}, "rev-vdW-DF2 against r²SCAN+rVV10": {"on_each_member's_sign": {"agree": 2, "disagree": 0}, "on_each_pair's_order": {"agree": 1, "disagree": 0}, "mean_difference": -0.515, "mean_absolute_difference_as_percent_of_the_mean_size": 8.7, "mean_absolute_difference_in_changes_between_members_as_percent_of_their_mean_size": 16.7}, "HSE06 against r²SCAN+rVV10": {"on_each_member's_sign": {"agree": 2, "disagree": 0}, "on_each_pair's_order": {"agree": 1, "disagree": 0}, "mean_difference": -0.485, "mean_absolute_difference_as_percent_of_the_mean_size": 8.2, "mean_absolute_difference_in_changes_between_members_as_percent_of_their_mean_size": 116.7}}}]}